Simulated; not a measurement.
{"formula": "Rh4Sb", "space_group": "I4/m", "property": "relaxed structure and formation energy", "method": {"name": "r²SCAN", "program": "dft", "known_error": "On compounds other than oxides and halides in our tests, it missed measured formation enthalpies by 0.06 eV per atom and volumes by 1.6% on average. Its competing phases and elements may have used any of our builds. Put on one zero, their energies agreed within 0.13 meV per atom in nine of ten, but about one magnetic run in fifty ended in another state."}, "notes": ["A learned potential took the relaxation's first steps, and DFT finished it. No distortion of lower symmetry was looked for, except any that an order of spins or orbitals brings, so the crystal may be unstable against one.", "The values with spin–orbit coupling rest on a further run, with no atom moved. All the others leave it out.", "The hull is built from a list of measured and predicted phases of these elements, in the same method. Most of those were relaxed by a learned potential and then loosely by DFT, which in a few left the potential's cell as it was.", "In our tests the cohesive energies of 22 transition metals missed by 0.4 eV per atom on average, and a compound carries its elements' errors in proportion.", "The states at the Fermi level are averaged over about 0.1 eV.", "The formation energy is relative to fcc Rh and rhombohedral Sb.", "Our list of phases has no other structure of this formula, so none was compared."], "structure": {"cell": {"a": 6.108, "c": 3.978}, "sites": [["Rh", "8h", 0.1938, 0.3955, 0], ["Sb", "2a", 0, 0, 0]], "relaxed_in": "r²SCAN", "before_relaxation": {"source": "a calculated one from the Alexandria database", "space_group": "I4/m", "cell": {"a": 6.162, "c": 4.021}, "sites": [["Rh", "8h", 0.1941, 0.3953, 0], ["Sb", "2a", 0, 0, 0]]}}, "values": {"formation_energy_eV_per_atom": -0.165, "energy_above_hull_meV_per_atom": 60, "cohesive_energy_eV_per_atom": 5.03, "band_gap_eV": 0.0, "states_at_fermi_level_per_eV_per_atom": 1.17, "unenhanced_sommerfeld_coefficient_mJ_per_K2_per_mol_of_atoms": 2.77, "density_g_per_cm3": 11.94, "volume_Å3_per_atom": 14.84, "magnetic_order": "none", "formation_energy_with_spin_orbit_eV_per_atom": -0.161, "band_gap_with_spin_orbit_eV": 0.0, "states_at_fermi_level_with_spin_orbit_per_eV_per_atom": 1.18, "dimensions_of_bonding": 3, "is_polar": false, "nearest_neighbours_Å": {"Rh–Sb": 2.69}, "neighbours": {"Rh": "3 Sb (1 at 2.69 and 2 at 2.80 Å) and 9 Rh (1 at 2.69, 6 at 2.75 and 2 at 2.79 Å) [cuboctahedron]", "Sb": "12 Rh (4 at 2.69 and 8 at 2.80 Å) [cuboctahedron]"}, "shortest_distances_of_other_pairs_Å": {"Sb–Sb": 3.98}, "lowest_mixture_of_other_formulas": [{"formula": "Rh3Sb2", "space_group": "Cmcm", "share_of_atoms": 0.5, "formation_energy_eV_per_atom": -0.449, "structure_is_from": "our own calculations"}, {"formula": "Rh", "share_of_atoms": 0.5}], "energy_above_that_mixture_meV_per_atom": 60}, "notes_on_the_results": {"notes": ["No lower state came from starting with parallel or opposed spins."]}, "run_times": {"relaxation_and_ground_state": ["The learned potential PET-MAD, first guess at the structure, which DFT may not use (5 atoms): 10 s on 4 vCPUs (Intel Xeon).", "r²SCAN single point, 11 runs: from 6 s (5 atoms, 384 k-points, light settings) to 15 s (10 atoms, 192 k-points, spin-polarised, light settings) on 4 vCPUs (AMD EPYC), summing to 1.9 min.", "r²SCAN relaxation (5 atoms, 500 k-points, 5 steps): 13 s on 4 vCPUs (AMD EPYC).", "r²SCAN single point with band energies (5 atoms, 640 k-points, bands at 411 k-points): 19 s on 4 vCPUs (AMD EPYC).", "r²SCAN single point with density of states (5 atoms, 360 k-points, 2,880-point k-mesh for the density of states): 15 s on 4 vCPUs (AMD EPYC).", "r²SCAN+SOC single point with density of states (5 atoms, 360 k-points, 2,880-point k-mesh for the density of states): 15 s on 16 vCPUs (AMD EPYC).", "Together these used 15 vCPU-minutes."]}}